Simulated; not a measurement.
{"formula": "ZnZrF6", "space_group": "Fm-3m", "property": "band gap", "method": {"name": "HSE06, without phonons or spin–orbit coupling, but for the values that name the coupling", "program": "dft"}, "structure": {"cell": {"a": 8.054}, "sites": [["Zn", "4a", 0, 0, 0], ["Zr", "4b", 0.5, 0.5, 0.5], ["F", "24e", 0.2502, 0, 0]], "relaxed_in": "r²SCAN", "starting_structure": "a calculated one from the Materials Project"}, "values": {"band_gap_eV": 8.69, "gap_type": "direct", "valence_top_at": "L", "conduction_bottom_at": "L", "least_direct_gap_eV": 8.69, "band_gap_with_spin_orbit_eV": 8.65}, "ground_state": {"method": "r²SCAN", "program": "dft", "energy_above_hull_meV_per_atom": 19, "band_gap_eV": 6.8, "magnetic_order": "none"}, "notes_on_the_results": {"notes": ["The gap with spin–orbit coupling is HSE06's, less the 0.04 eV that the coupling takes from the gap in r²SCAN on this structure."], "on_the_method": {"known_error": "In our tests on 19 halides to which it gave over 6 eV, HSE06 was 2 eV narrower than the measured gap on average."}}, "run_times": {"this_property": ["HSE06 single point (8 atoms, 4×4×4 k-mesh): 8 s on 16 vCPUs (AMD EPYC).", "r²SCAN+SOC single point with band energies (8 atoms, 4×4×4 k-mesh, with a search for the band edges over many further k-points): 5 s on 16 vCPUs (AMD EPYC).", "Together these used 3.5 vCPU-minutes.", "Of these, the runs added for a study of the band edges with spin–orbit coupling (methods run: r²SCAN+SOC) used 80 vCPU-seconds.", "A calculation may also rest on runs that weren't added for it."]}}